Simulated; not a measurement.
{"formula": "Ba2MgNbO6", "space_group": "Fm-3m", "property": "electric field gradients and quadrupole couplings", "method": {"name": "r²SCAN", "program": "dft", "known_error": "In our tests on 74 crystals, none a known magnet or with a U, 83 quadrupole couplings lay typically 10% from the measured ones, but small ones can be far off, and in four salts with nearly degenerate d orbitals Fe's Mössbauer splittings were mostly 1.6 to 3 times too large."}, "notes": ["The gradients are for atoms at rest. Vzz is the tensor's principal value of largest size. A coupling is the size of eQVzz/h, for the isotope's tabulated quadrupole moment Q (Stone, IAEA, INDC(NDS)-0833, 2021).", "The gradients are those of the magnetic state, whose order, uneven filling of the orbitals or slight distortion can give a site a gradient or an asymmetry that the structure's symmetry forbids. Where it makes a site's atoms differ, the largest is given. An NQR line leaves out the hyperfine field of that order, which would split it.", "The remaining notes are on the crystal's structure and ground state.", "r²SCAN can give a metal moments that are too large, or that the real one lacks, and can choose the wrong order."], "caution": "The crystal's structure or ground state is in some doubt; see the notes after the results.", "structure": {"cell": {"a": 8.198}, "sites": [["Ba", "8c", 0.25, 0.25, 0.25], ["Mg", "4a", 0, 0, 0], ["Nb", "4b", 0.5, 0.5, 0.5], ["O", "24e", 0.257, 0, 0]], "relaxed_in": "r²SCAN", "starting_structure": "a calculated one from the Alexandria database"}, "values": {"sites": {"Ba": {"Vzz_1e21_V_per_m2": 0.0}, "Mg": {"Vzz_1e21_V_per_m2": 0.0}, "Nb": {"Vzz_1e21_V_per_m2": 0.0}, "O": {"Vzz_1e21_V_per_m2": -2.06, "asymmetry": 0.0, "Vzz_axis": "along ⟨100⟩ (along its bonds to Mg and Nb)", "isotope": "17O", "quadrupole_coupling_size_MHz": 1.27, "highest_NQR_line_MHz": 0.382}}}, "ground_state": {"method": "r²SCAN", "program": "dft", "energy_above_hull_meV_per_atom": 81, "magnetic_order": "ferromagnetic"}, "notes_on_the_results": {"notes": ["Among the atoms of O, Vzz lies along 3 different directions.", "By Löwdin's projections, O's p orbital along the axis of Vzz holds 1.71 electrons, and the two across it 1.63 each on average. These counts move charge from anions to cations, so they compare only between sites with like neighbours, and to about 0.03 electron. In our tests an imbalance of under 0.2 electron followed the gradient poorly.", "The remaining notes are on the crystal's structure and ground state.", "The crystal's carriers and moments are those of holes in its anions' p bands. A functional without exact exchange spreads such holes too far, and so can a hybrid on the same symmetric structure. A real crystal would probably trap them, on single anions or in bonds between two, and not be a magnetic metal."]}, "run_times": {"this_property": ["r²SCAN single point with electric field gradients (10 atoms, 14×14×14 k-mesh, spin-polarised): 16 s on 16 vCPUs (AMD EPYC).", "r²SCAN single point with electric field gradients (10 atoms, 11×11×11 k-mesh, spin-polarised): 38 s on 4 vCPUs (AMD EPYC).", "r²SCAN single point (10 atoms, 9×9×9 k-mesh, spin-polarised): 33 s on 4 vCPUs (AMD EPYC).", "Together these used 9.0 vCPU-minutes."]}}